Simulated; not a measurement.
{"formula": "C5H6ClNO4S2", "space_group": "P2_1/c", "property": "electric field gradients and quadrupole couplings", "method": {"name": "r²SCAN+rVV10", "program": "dft", "known_error": "In our tests on 74 crystals, 83 quadrupole couplings of various elements lay typically 10% from the measured ones, and within 25% four times in five, though small ones can be far off."}, "notes": ["The gradients are for atoms at rest. Vzz is the tensor's principal value of largest size. A coupling is the size of eQVzz/h, for the isotope's tabulated quadrupole moment Q (Stone, IAEA, INDC(NDS)-0833, 2021). A site's number counts its element's sites in the structure's order.", "Our tests had no ²H, and no ¹⁴N in a molecule. Where water or a CH₃, NH₃ or NH₄ group turns, a measured coupling is an average, and can be far smaller.", "The remaining notes are on the crystal's structure and ground state.", "In a crystal of molecules, the gap in r²SCAN+rVV10 was typically 35 to 45% narrower than by G₀W₀ in our tests."], "caution": "Some of these results are doubtful; see the notes after them.", "structure": {"cell": {"a": 4.912, "b": 11.507, "c": 16.147, "beta": 97.31}, "sites": [["C", "4e", 0.0293, 0.1376, 0.1002], ["C", "4e", 0.0914, 0.1591, 0.5957], ["C", "4e", 0.2308, 0.604, 0.4542], ["C", "4e", 0.2291, 0.5428, 0.0821], ["C", "4e", 0.3633, 0.7267, 0.7209], ["H", "4e", 0.0061, 0.6572, 0.3361], ["H", "4e", 0.187, 0.0711, 0.1016], ["H", "4e", 0.192, 0.5888, 0.5183], ["H", "4e", 0.3094, 0.5238, 0.4299], ["H", "4e", 0.3872, 0.0947, 0.5254], ["H", "4e", 0.387, 0.6713, 0.4543], ["O", "4e", 0.0785, 0.64, 0.8576], ["O", "4e", 0.1572, 0.2387, 0.0667], ["O", "4e", 0.3642, 0.6146, 0.05], ["O", "4e", 0.4975, 0.7018, 0.2602], ["N", "4e", 0.2457, 0.0728, 0.5645], ["S", "4e", -0.0054, 0.5818, 0.1558], ["S", "4e", 0.0553, 0.7421, 0.6531], ["Cl", "4e", 0.4608, 0.5777, 0.7207]], "relaxed_in": "r²SCAN+rVV10", "starting_structure": "a measured one from the Crystallography Open Database"}, "values": {"sites": {"C1": {"Vzz_1e21_V_per_m2": 5.52, "asymmetry": 0.15}, "C2": {"Vzz_1e21_V_per_m2": 2.24, "asymmetry": 0.83}, "C3": {"Vzz_1e21_V_per_m2": 0.74, "asymmetry": 0.58}, "C4": {"Vzz_1e21_V_per_m2": 2.82, "asymmetry": 0.49}, "C5": {"Vzz_1e21_V_per_m2": -3.12, "asymmetry": 0.55}, "H1": {"Vzz_1e21_V_per_m2": 2.72, "asymmetry": 0.09, "isotope": "2H", "quadrupole_coupling_size_MHz": 0.188, "highest_NQR_line_MHz": 0.145}, "H2": {"Vzz_1e21_V_per_m2": 2.76, "asymmetry": 0.09, "isotope": "2H", "quadrupole_coupling_size_MHz": 0.19, "highest_NQR_line_MHz": 0.147}, "H3": {"Vzz_1e21_V_per_m2": 2.84, "asymmetry": 0.03, "isotope": "2H", "quadrupole_coupling_size_MHz": 0.196, "highest_NQR_line_MHz": 0.149}, "H4": {"Vzz_1e21_V_per_m2": 2.79, "asymmetry": 0.03, "isotope": "2H", "quadrupole_coupling_size_MHz": 0.193, "highest_NQR_line_MHz": 0.146}, "H5": {"Vzz_1e21_V_per_m2": 2.83, "asymmetry": 0.21, "isotope": "2H", "quadrupole_coupling_size_MHz": 0.196, "highest_NQR_line_MHz": 0.157}, "H6": {"Vzz_1e21_V_per_m2": 2.78, "asymmetry": 0.03, "isotope": "2H", "quadrupole_coupling_size_MHz": 0.192, "highest_NQR_line_MHz": 0.145}, "O1": {"Vzz_1e21_V_per_m2": -11.9, "asymmetry": 0.42, "isotope": "17O", "quadrupole_coupling_size_MHz": 7.38, "highest_NQR_line_MHz": 2.14}, "O2": {"Vzz_1e21_V_per_m2": 15.7, "asymmetry": 0.47, "isotope": "17O", "quadrupole_coupling_size_MHz": 9.69, "highest_NQR_line_MHz": 2.8}, "O3": {"Vzz_1e21_V_per_m2": -13.0, "asymmetry": 0.37, "isotope": "17O", "quadrupole_coupling_size_MHz": 8.04, "highest_NQR_line_MHz": 2.35}, "O4": {"Vzz_1e21_V_per_m2": -12.3, "asymmetry": 0.11, "isotope": "17O", "quadrupole_coupling_size_MHz": 7.61, "highest_NQR_line_MHz": 2.28}, "N": {"Vzz_1e21_V_per_m2": -7.12, "asymmetry": 0.41, "isotope": "14N", "quadrupole_coupling_size_MHz": 3.52, "highest_NQR_line_MHz": 3.0}, "S1": {"Vzz_1e21_V_per_m2": -24.8, "asymmetry": 0.82, "isotope": "33S", "quadrupole_coupling_size_MHz": 41.6, "highest_NQR_line_MHz": 23.0}, "S2": {"Vzz_1e21_V_per_m2": -23.5, "asymmetry": 0.82, "isotope": "33S", "quadrupole_coupling_size_MHz": 39.4, "highest_NQR_line_MHz": 21.8}, "Cl": {"Vzz_1e21_V_per_m2": 31.8, "asymmetry": 0.16, "Vzz_axis": "towards a neighbouring C", "isotope": "35Cl", "quadrupole_coupling_size_MHz": 62.8, "highest_NQR_line_MHz": 31.5}}}, "ground_state": {"method": "r²SCAN+rVV10", "program": "dft", "energy_above_hull_meV_per_atom": 211, "magnetic_order": "none"}, "notes_on_the_results": {"notes": ["By Löwdin's projections, Cl's p orbital along the axis of Vzz holds 1.31 electrons, and the two across it 1.91 each on average. These counts move charge from anions to cations, so they compare only between sites with like neighbours, and to about 0.03 electron. In our tests such counts followed large changes of a gradient, but not always those of about 10%.", "Where the asymmetry is near 1, Vzz's sign and axis say little."]}, "run_times": {"this_property": ["r²SCAN+rVV10 single point with electric field gradients (76 atoms, 48 k-points): 57 s on 16 vCPUs (Intel Xeon).", "r²SCAN+rVV10 single point (76 atoms, 48 k-points): 68 s on 16 vCPUs (Intel Xeon).", "Together these used 33 vCPU-minutes."]}}